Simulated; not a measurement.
{"material": "perovskite BaZrO₃, as a (001) film at +2% biaxial strain", "wanted": "its permittivity, soft modes and gap, as a capacitor's dielectric", "series": ["perovskite BaMO₃, as a (001) film at +2% biaxial strain: M changes", "perovskite AZrO₃, as a (001) film at +2% biaxial strain: A changes", "perovskite BaZrO₃, as a (001) film under biaxial strain: the strain changes", "perovskite BaZrO₃, as a (hkl) film at +2% biaxial strain: the film's plane changes"], "method": "Plane-wave PAW DFT in VASP 6.6.1 (a patched build, r10 and r13), at 0 K and without spin, in a neutral periodic cell, Ba₄Zr₄O₁₂. It has a cutoff of 600 eV, mostly the GW potentials, a correction for Pulay stress, and 16 k-points, moved a quarter of a step off Γ. The learned potential PET-MAD searched for distortions from 34 shaken starts, in 2 orientations, and PBEsol relaxed its lowest 2 minima and went on from the lowest. Each functional relaxed the atoms and the lattice itself, and went on downhill wherever a vibration at Γ was unstable, alone or with a strain, whose stiffness was taken from the learned potential. So only distortions with this cell's period were tried. The film is a bulk cell with no surfaces, which can stretch and shear out of its plane. Its strain is counted from the stress-free cell's lattice in the same functional, made cubic at its own volume, and is positive in tension. Force constants are by central differences: along all 57 directions in PBEsol, and along the soft and polar ones (18 in r²SCAN+rVV10 and 18 in the LDA) in the others, with PBEsol's between the rest. Optical permittivities and Born charges are by perturbation theory, which VASP doesn't have for meta-GGAs. So each permittivity that is labelled r²SCAN+rVV10 has that functional's structure and forces, but PBEsol's optical part and Born charges on that structure. For fields of 1 MV/cm, the atoms are relaxed at fixed strain under the field's forces on their zero-field Born charges, with the symmetry that the field leaves. Gaps are on a finer mesh through Γ. A hybrid's is for the r²SCAN+rVV10 structure, as PBEsol's gap there plus the hybrid's change from it on a coarse mesh. The dielectric-dependent hybrid is PBE0 with its share of exact exchange set to 1 over PBEsol's mean optical permittivity there. In PBEsol and the LDA the force constants and the relaxations in a field have a real-space grid twice as fine as the structure's, since the force on Zr is sensitive to it.", "definitions": "Permittivities are relative and at fixed strain, for one domain with classical ions at 0 K, and have no part from moving walls, hopping defects or carriers. a, b and c are the conventional axes of the ideal perovskite structure, as this cell deforms them. Where it shears them, values along a, b and c are along the three perpendicular directions that lie nearest to them. A mean is a third of the trace. A numerical range is for every force constant being 0.1 eV/Å² stiffer or softer, and a permittivity is given as over a value where a direction that carries a dipole is too flat to resolve. The permittivity between two fields is the change in electric displacement over the change in field, each applied to the relaxed cell. An axis's soft mode is the lowest transverse vibration that gives at least a tenth of the ions' permittivity along it, or else the one that gives most. Where several give about a tenth, a slight change in the forces can change which that is. Even with no strain, a film's plane can split equal vibrations, and so their share. A negative frequency is an imaginary one. A polar distortion is one that allows a polarisation which the ions on their ideal sites wouldn't, and may be only a dopant's off-centring. Shifts are from the nearest ideal sites, less the anions' mean shift. Their polarisation has no part from the electrons, and includes that of the atoms that move around a dopant or vacancy, which isn't ferroelectricity. Space groups hold within 0.012 Å, and coordinations are Hoppe's effective ones. A cell's framework is the bonds of the cations on Zr's sites, up to 1.3 times each one's mean length. The cell counts as its phase while it keeps most of the ideal framework's bonds, gains few others, and keeps roughly its shape, so it may be tilted, distorted, or rebuilt around a dopant.", "known_errors": ["Against measurements, where the first method is judged by marks that were set beforehand. In these checks alone, a cell with any polar distortion counts as having a 1/ε of 0, since none of the measured crystals is ferroelectric.", "1/ε of zirconates, hafnates, scandates and like perovskites at room temperature, in r²SCAN+rVV10, PBEsol and the LDA: 22 values are off by a mean 10%, 13% and 11%, or with signs −2.5%, −8% and −2.3% (mark 20%). That passes.", "1/ε between undoped oxides or their axes, in r²SCAN+rVV10, PBEsol and the LDA: 20 changes are off by 23%, 24% and 26% of their mean size (mark 50%); the sign is right in 20, 20 and 20 of 20 (mark 80%). That passes. Scored again afterwards, with each polar cell's own permittivity: 20 changes are off by 24%, 26% and 26% of their mean size; the sign is right in 20, 19 and 20 of 20.", "Anatase's soft mode under strain, with no measurement on strained rutile, in r²SCAN+rVV10, PBEsol and the LDA: 3 changes are off by 113%, 121% and 62% of their mean size (mark 50%); the sign is right in 3, 3 and 3 of 3 (mark 100%). That misses.", "The permittivity in a field has no check against measurements for such oxides.", "Undoped oxides' soft modes at room temperature, in r²SCAN+rVV10, PBEsol and the LDA: 11 values are off by a mean 17%, 27% and 15%, or with signs −14%, −27% and −9% (mark 15%). That misses.", "Lattice constants from rutile to RuO₂, IrO₂ and SnO₂, in r²SCAN+rVV10, PBEsol and the LDA: 6 changes are off by 10%, 17% and 16% of their mean size (mark 20%); the sign is right in 6, 6 and 6 of 6 (mark 100%). That passes.", "Undoped oxides' lattice constants at room temperature, in r²SCAN+rVV10, PBEsol and the LDA: 12 values are off by a mean 0.2%, 0.3% and 1.2%, or with signs −0.2%, −0.3% and −1.2% (mark 0.5%). That passes.", "Undoped oxides' optical permittivity, which for the first method is PBEsol's on its structure, in r²SCAN+rVV10, PBEsol and the LDA: 7 values are off by a mean 15%, 16% and 15%, or with signs 15%, 16% and 15% (mark 10%). That misses.", "Undoped oxides' gaps, mostly optical ones, in HSE06, the dielectric-dependent hybrid, r²SCAN+rVV10, PBEsol and the LDA: 18 values are off by a mean 8%, 6%, 29%, 42% and 40%, or with signs −2.6%, 3.0%, −29%, −42% and −40% (mark 10%); 11 changes are off by 38%, 20%, 38%, 48% and 43% of their mean size (mark 50%); the sign is right in 10, 11, 10, 9 and 10 of 11 (mark 80%). That passes.", "A ferroelectric cell's permittivity is that of one frozen domain. So a dopant or strain that makes it more polar can lower it here, and yet raise it at room temperature, by bringing the Curie point nearer. No such permittivity has a check against measurements.", "A finer k-mesh moved a soft mode's force constant by up to 0.1 eV/Å² in rutile, anatase and SrTiO₃, which is about 3% of a permittivity of 100, and 30% of one of 1,000. Equivalent axes can differ by as much. Four cases were repeated whole on finer meshes, which moved their gaps by under 1%.", "In the first 63 repeats in Quantum ESPRESSO, with other potentials, PBEsol's 1/ε differed by a median 3%. Soft crystals differed more: KTaO₃'s permittivity was about 330 here and 2,500 there, and BaO's 109 and 75.", "The learned potential slightly favours polar forms. Of the first 135 cells that were searched again from another seed, two ended lower, by 1 and 4 meV per formula unit. "], "doubts": ["Some of these results are doubtful; see the notes after them."], "static_permittivity_normal_to_the_film": {"r²SCAN+rVV10": 39.2, "PBEsol": 45.8, "LDA": 40.6}, "static_permittivity_along_a_b_c": {"r²SCAN+rVV10": [108, 94.8, 39.2], "PBEsol": [155, 109, 45.8], "LDA": [110, 78.1, 40.6]}, "mean_static_permittivity": {"r²SCAN+rVV10": 80.6, "PBEsol": 103, "LDA": 76.4}, "optical_permittivity_along_a_b_c": {"PBEsol on the r²SCAN+rVV10 structure": [4.92, 4.94, 4.96], "PBEsol": [4.92, 4.96, 4.95], "LDA": [4.9, 4.96, 4.93]}, "normal to the film": {"static_permittivity's_numerical_range": {"r²SCAN+rVV10": [38.1, 40.3], "PBEsol": [44.2, 47.6], "LDA": [39.4, 42.0]}, "permittivity_between_fields_of_±1_MV_per_cm": {"r²SCAN+rVV10": 39.1, "PBEsol": 45.5, "LDA": 40.5}, "polarisation_gained_in_each_field_uC_per_cm2": {"r²SCAN+rVV10": [3.37, 3.37], "PBEsol": [3.94, 3.94], "LDA": [3.49, 3.49]}, "energy_stored_in_each_field_J_per_cm3": {"r²SCAN+rVV10": [1.69, 1.69], "PBEsol": [1.97, 1.97], "LDA": [1.75, 1.75]}}, "soft_mode_along_a_b_c_per_cm": {"r²SCAN+rVV10": [87, 91, 107], "PBEsol": [74, 87, 98], "LDA": [86, 101, 105]}, "its_share_of_the_ions'_permittivity": {"r²SCAN+rVV10": [0.77, 0.73, 0.46], "PBEsol": [0.84, 0.76, 0.53], "LDA": [0.79, 0.69, 0.51]}, "the_cell's_lowest_and_highest_optical_vibration_per_cm": {"PBEsol": [11, 764]}, "gap_eV": {"r²SCAN+rVV10": 3.58, "PBEsol": 3.1, "LDA": 3.15, "HSE06": 4.59, "dielectric-dependent hybrid": 4.9}, "dielectric-dependent_hybrid's_share_of_exact_exchange": 0.202, "space_group": {"r²SCAN+rVV10": "Fmmm", "PBEsol": "Fmmm", "LDA": "Fmmm"}, "a_b_c_A": {"r²SCAN+rVV10": [4.278, 4.278, 4.15], "PBEsol": [4.262, 4.262, 4.131], "LDA": [4.229, 4.229, 4.097]}, "angles_deg": {"r²SCAN+rVV10": [90.0, 90.0, 90.0], "PBEsol": [90.0, 90.0, 90.0], "LDA": [90.0, 90.0, 90.0]}, "volume_per_formula_unit_A3": {"r²SCAN+rVV10": 75.94, "PBEsol": 75.02, "LDA": 73.26}, "mean_polar_shift_of_Zr_along_a_b_c_A": {"r²SCAN+rVV10": [0.0, 0.0, 0.0], "PBEsol": [0.0, 0.0, 0.0], "LDA": [0.0, 0.0, 0.0]}, "mean_angle_at_the_anions_that_join_octahedra_deg": {"r²SCAN+rVV10": 175.9, "PBEsol": 173.0, "LDA": 171.8}, "as_a_film": {"normal_along_a_b_c": [0.0, 0.0, 1.0], "mean_stress_in_the_plane_GPa": {"r²SCAN+rVV10": 6.6, "PBEsol": 6.2, "LDA": 6.6}, "energy_over_the_stress-free_cell_meV_per_formula_unit": {"r²SCAN+rVV10": 62.1, "PBEsol": 57.0, "LDA": 58.4}}, "what_explains_them_in_r²SCAN+rVV10": {"by_element": {"Ba": {"mean_bond_A": 2.986, "shortest_bond_A": 2.911, "coordination": 11.8, "largest_shift_A": 0.01, "mean_PBEsol_born_charge_along_a_b_c_e": [2.72, 2.74, 2.73]}, "Zr": {"mean_bond_A": 2.117, "shortest_bond_A": 2.078, "coordination": 6.0, "largest_shift_A": 0.0, "mean_PBEsol_born_charge_along_a_b_c_e": [5.99, 6.0, 6.33]}, "O": {"largest_shift_A": 0.12, "mean_PBEsol_born_charge_along_a_b_c_e": [-2.9, -2.92, -3.02]}}, "framework's_bonds": {"ideal": 24, "lost": 0, "new": 0}, "valence_edge": {"over_the_mean_potential_at_the_oxygen_cores_eV": 121.7, "elements'_shares": {"O": 0.99}}, "conduction_edge": {"over_the_mean_potential_at_the_oxygen_cores_eV": 125.28, "elements'_shares": {"Zr": 0.89, "Ba": 0.07}}}, "changes": {"from": "perovskite BaZrO₃, as a (001) film at 0% biaxial strain", "1000 over the static permittivity normal to the film": {"r²SCAN+rVV10": 4.8, "PBEsol": 2.8, "LDA": 3.1, "methods_agree_on_the_sign": "yes"}, "1000 over the mean static permittivity": {"r²SCAN+rVV10": -8.1, "PBEsol": -7.9, "LDA": -6.7, "methods_agree_on_the_sign": "yes"}, "the permittivity between fields of ±1 MV/cm normal to the film": {"r²SCAN+rVV10": -9.1, "PBEsol": -8.8, "LDA": -6.9, "methods_agree_on_the_sign": "yes"}, "the gap, in eV": {"r²SCAN+rVV10": -0.16, "PBEsol": -0.15, "LDA": -0.13, "HSE06": -0.16, "dielectric-dependent hybrid": -0.17, "methods_agree_on_the_sign": "yes"}}, "r²SCAN+rVV10_structure": {"cell_A": [[4.278, 4.278, 0.0], [4.278, -4.278, 0.0], [0.0, 0.0, -8.299]], "fractional_positions": {"Ba": "0.0007 0.9993 0.5000; 0.9993 0.0007 0.0000; 0.4993 0.5007 0.5000; 0.5007 0.4993 0.0000", "Zr": "0.0000 0.5000 0.7500; 0.0000 0.5000 0.2500; 0.5000 0.0000 0.7500; 0.5000 0.0000 0.2500", "O": "0.0138 0.5138 0.5000; 0.9862 0.4862 0.0000; 0.2500 0.2500 0.7500; 0.4862 0.9862 0.5000; 0.2500 0.2500 0.2500; 0.5138 0.0138 0.0000; 0.2500 0.7500 0.7628; 0.2500 0.7500 0.2372; 0.7500 0.2500 0.7372; 0.7500 0.7500 0.7500; 0.7500 0.2500 0.2628; 0.7500 0.7500 0.2500"}}, "notes_on_the_results": {"doubts": ["In PBEsol and the LDA a vibration is so flat that the space group, and the directions of any tilts or polarisation, aren't settled."]}, "run_times": ["a search with the learned potential PET-MAD, 2 runs (20 atoms): 62 to 70 s each on 16 vCPUs (Intel Xeon).", "PBEsol relaxation in VASP, 7 runs (20 atoms): 161 to 1,376 s each on 16 vCPUs (AMD EPYC, Intel Xeon).", "PBEsol forces on displaced atoms in VASP, 3 runs (20 atoms): 1,087 to 1,362 s each on 16 vCPUs (AMD EPYC, Intel Xeon).", "r²SCAN+rVV10 relaxation in VASP, 4 runs (20 atoms): 531 to 1,304 s each on 16 vCPUs (AMD EPYC, Intel Xeon).", "PBEsol permittivity and Born charges by perturbation theory in VASP, 3 runs (20 atoms): 784 to 915 s each on 16 vCPUs (AMD EPYC).", "r²SCAN+rVV10 forces on displaced atoms in VASP, 5 runs (20 atoms): 508 to 1,099 s each on 16 vCPUs (AMD EPYC).", "r²SCAN+rVV10 relaxation under constant forces in VASP, 2 runs (20 atoms): 322 to 1,398 s each on 16 vCPUs (AMD EPYC, Intel Xeon).", "r²SCAN+rVV10 levels on a fine mesh in VASP (20 atoms): 526 s on 16 vCPUs (AMD EPYC).", "PBEsol relaxation under constant forces in VASP (20 atoms): 308 s on 16 vCPUs (AMD EPYC).", "PBEsol levels on a fine mesh in VASP, 3 runs (20 atoms): 147 to 235 s each on 16 vCPUs (AMD EPYC, Intel Xeon).", "LDA relaxation in VASP, 2 runs (20 atoms): 178 to 296 s each on 16 vCPUs (AMD EPYC, Intel Xeon).", "LDA forces on displaced atoms in VASP, 3 runs (20 atoms): 508 to 661 s each on 16 vCPUs (AMD EPYC, Intel Xeon).", "LDA permittivity and Born charges by perturbation theory in VASP (20 atoms): 523 s on 16 vCPUs (AMD EPYC).", "LDA relaxation under constant forces in VASP (20 atoms): 235 s on 16 vCPUs (AMD EPYC).", "LDA levels on a fine mesh in VASP (20 atoms): 290 s on 16 vCPUs (AMD EPYC).", "HSE06 single point in VASP, 2 runs (20 atoms): 317 to 367 s each on 32 vCPUs (AMD EPYC).", "dielectric-dependent hybrid single point in VASP (20 atoms): 441 s on 32 vCPUs (AMD EPYC)."]}